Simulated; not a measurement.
{"formula": "Pb2HgO2Cl2", "space_group": "C2/m", "property": "phonon spectrum", "method": {"name": "harmonic phonons by finite displacements in r²SCAN+rVV10", "program": "The DFT code for the forces and phonopy 4.13 for the dynamical matrices, with our own scripts for the force constants, their interpolation and the sums", "known_error": "In our tests of r²SCAN on insulators without moments, the highest optical frequency at Γ, without any longitudinal shift, was typically 1.3% from the measured one (91 crystals) and the entropy at 298 K 1.2% (62), with nine in ten within about 6 and 4%, but one soft polar mode was 30% too low. Those tests had phonopy's usual interpolation, and not this one, which hasn't been tested against measurement. It's least sure for the softest sound waves, which it can make too stiff or too soft, and so for the displacements, above all in layers, chains or molecules."}, "notes": ["The force constants are from frozen waves at 6 distinct wavevectors, on a superlattice that is at least 7 Å across. One further wave was calculated apart, and the interpolation doesn't use it.", "The LO–TO splitting is from Born charges and ε∞ found by perturbation theory with r²SCAN.", "The optical frequencies at Γ are without the shift of the longitudinal modes.", "The sums over the modes are given whether or not the crystal survives to each temperature, and leave out anharmonicity and thermal expansion.", "An instability between the calculated wavevectors could be missed, as could a weak one to a uniform strain.", "The Debye temperature is that of a Debye spectrum with the same mean frequency, and can lie far from the usual one, which rests on the sound waves.", "Wavevectors q are in the reciprocal axes of the conventional cell.", "The vibrations are calculated without spin–orbit coupling, which can shift them with such heavy atoms.", "The remaining notes are on the crystal's structure and ground state.", "The gap in r²SCAN+rVV10 is typically 20 to 30% too narrow, by our tests.", "With spin–orbit coupling a gap in r²SCAN+rVV10 is usually too narrow, so it needn't be nearer the real one than the gap without."], "caution": "Some of these results are doubtful; see the notes after them.", "values": {"has_imaginary_modes": false, "highest_frequency_cm-1": 605, "optical_frequencies_at_gamma_cm-1": [49, 55, 56, 59, 75, 85, 102, 115, 118, 122, 128, 142, 284, 297, 309, 368, 540, 560], "highest_longitudinal_frequency_at_gamma_cm-1": 603, "frequencies_at_zone_boundary_cm-1": {"q = (0, 0, 1/2)": [18, 26, 44, 51, 56, 56, 61, 71, 90, 110, 112, 114, 127, 143, 172, 283, 299, 310, 419, 549, 565], "q = (1, 0, 0)": [24, 26, 44, 51, 64, 78, 78, 91, 96, 110, 111, 116, 135, 138, 146, 246, 325, 336, 357, 538, 597], "q = (1, 0, 1/2)": [28, 32, 38, 46, 64, 73, 82, 87, 104, 105, 109, 112, 124, 136, 159, 248, 323, 336, 352, 530, 605], "q = (1/2, 1/2, 1/2)": [31, 44, 56, 64, 67, 73, 79, 92, 92, 120, 123, 129, 133, 133, 142, 265, 299, 331, 361, 518, 564], "q = (1/2, 1/2, 0)": [33, 52, 52, 66, 70, 73, 79, 87, 102, 115, 128, 128, 132, 133, 142, 264, 299, 338, 356, 520, 563]}, "dispersion_cm-1": {"(ζ, 0, 0)": {"ζ = 0": [0, 0, 0, 55, 56, 59, 75, 85, 98, 102, 115, 122, 123, 142, 152, 284, 297, 309, 371, 540, 602], "ζ = 1/4*": [11, 11, 24, 53, 54, 58, 78, 87, 100, 103, 113, 121, 126, 142, 151, 275, 305, 310, 371, 542, 600], "ζ = 1/2*": [20, 20, 39, 52, 52, 61, 83, 90, 105, 105, 106, 119, 130, 141, 149, 262, 315, 316, 369, 542, 598], "ζ = 3/4*": [24, 25, 41, 51, 63, 68, 83, 91, 97, 108, 110, 117, 134, 139, 147, 250, 322, 327, 363, 540, 597], "ζ = 1": [24, 26, 44, 51, 64, 78, 78, 91, 96, 110, 111, 116, 135, 138, 146, 246, 325, 336, 357, 538, 597]}, "(0, ζ, 0)": {"ζ = 0": [0, 0, 0, 49, 55, 59, 65, 75, 85, 115, 118, 122, 128, 142, 153, 297, 309, 368, 377, 540, 560], "ζ = 1/4*": [25, 35, 46, 60, 61, 71, 80, 82, 93, 116, 121, 123, 128, 130, 154, 289, 290, 361, 370, 533, 555], "ζ = 1/2*": [43, 44, 51, 63, 66, 80, 82, 86, 97, 119, 129, 131, 131, 135, 139, 277, 279, 345, 355, 520, 563], "ζ = 3/4*": [26, 47, 55, 56, 75, 77, 79, 92, 101, 105, 123, 126, 133, 134, 144, 275, 298, 334, 356, 523, 584], "ζ = 1": [24, 26, 44, 51, 64, 78, 78, 91, 96, 110, 111, 116, 135, 138, 146, 246, 325, 336, 357, 538, 597]}, "(0, 0, ζ)": {"ζ = 0": [0, 0, 0, 51, 55, 56, 59, 80, 85, 102, 115, 122, 128, 142, 173, 284, 297, 309, 423, 540, 566], "ζ = 1/8*": [7, 11, 16, 51, 55, 57, 59, 79, 86, 103, 115, 121, 128, 142, 173, 284, 298, 309, 422, 542, 566], "ζ = 1/4*": [13, 19, 30, 51, 55, 57, 60, 76, 87, 105, 114, 119, 128, 143, 173, 284, 298, 309, 421, 544, 566], "ζ = 3/8*": [16, 24, 40, 51, 55, 57, 60, 73, 89, 109, 111, 116, 127, 143, 172, 283, 299, 310, 419, 547, 565], "ζ = 1/2": [18, 26, 44, 51, 56, 56, 61, 71, 90, 110, 112, 114, 127, 143, 172, 283, 299, 310, 419, 549, 565]}}, "density_of_states": {"bin_width_cm-1": 40, "percent_of_modes": [8, 24, 19, 21, 0, 0, 4, 6, 6, 3, 0, 0, 1, 4, 4, 0]}, "mean_frequency_cm-1": 177, "mean_frequency_by_element_cm-1": {"Pb": 76, "Hg": 92, "O": 381, "Cl": 116}, "debye_temperature_of_the_mean_frequency_K": 339, "widest_gap_cm-1": 88, "branch_groups": [{"branches": 15, "range_cm-1": [0, 175], "kinetic_energy_percent": {"Cl": 40, "Pb": 40, "Hg": 19}}, {"branches": 4, "range_cm-1": [246, 429], "kinetic_energy_percent": {"O": 96}}, {"branches": 1, "range_cm-1": [517, 549], "kinetic_energy_percent": {"O": 99}}, {"branches": 1, "range_cm-1": [555, 605], "kinetic_energy_percent": {"O": 90}}], "zero_point_energy_meV_per_atom": 32.9, "vibrational_free_energy_meV_per_atom": {"50 K": 31, "100 K": 25, "200 K": 0, "298 K": -35, "600 K": -185, "1000 K": -443}, "vibrational_entropy_J_per_K_mol_atoms": {"50 K": 7.5, "100 K": 17.0, "200 K": 30.1, "298 K": 38.8, "600 K": 55.4, "1000 K": 67.9}, "isochoric_heat_capacity_J_per_K_mol_atoms": {"50 K": 10.7, "100 K": 16.4, "200 K": 21.0, "298 K": 22.8, "600 K": 24.3, "1000 K": 24.7}, "isochoric_specific_heat_at_298_K_J_per_g_K": 0.222, "mean_on_site_force_constant_N_per_m": {"Pb": 94, "Hg": 213, "O": 153, "Cl": 31}, "rms_displacement_along_one_axis_at_298_K_Å": {"Pb": 0.122, "Hg": 0.122, "O": 0.113, "Cl": 0.153}, "rms_displacement_along_one_axis_at_0_K_Å": {"Pb": 0.038, "Hg": 0.038, "O": 0.059, "Cl": 0.068}, "rms_displacement_by_axis_at_298_K_Å": {"Pb": {"a": 0.139, "b": 0.118, "c": 0.117}, "Hg": {"a": 0.102, "b": 0.117, "c": 0.127}, "O": {"a": 0.108, "b": 0.109, "c": 0.112}, "Cl": {"a": 0.185, "b": 0.131, "c": 0.145}}}, "structure": {"cell": {"a": 11.723, "b": 3.907, "c": 7.841, "beta": 123.06}, "sites": [["Pb", "4i", 0.18, 0, 0.753], ["Hg", "2a", 0, 0, 0], ["O", "4i", 0.1933, 0, 0.0653], ["Cl", "4i", 0.4314, 0, 0.662]], "relaxed_in": "r²SCAN+rVV10", "starting_structure": "a calculated one from the Materials Project"}, "ground_state": {"method": "r²SCAN+rVV10", "program": "dft", "energy_above_hull_meV_per_atom": 0, "magnetic_order": "none"}, "notes_on_the_results": {"notes": ["For the interpolation, each force constant, apart from the dipoles' part, which is summed by Ewald's method, is shared among its pair's periodic images, with weights that fall as the seventh power of their distance, and the shares are then adjusted to meet Born and Huang's conditions of rotational invariance and zero stress. That leaves the modes at the superlattice's own wavevectors as they were calculated.", "Calculated apart, the lowest mode is 14 cm⁻¹ at q = (1/3, 0, 0), where the interpolation gives 15.", "The zone's boundary is listed only where a wave doubles the cell. The softest mode there has 65% of its kinetic energy on Pb and 30% on Hg, and moves the atoms mostly along a.", "The displacements are rough, since they rest on long waves that slide layers, chains or molecules past one another.", "The dispersion's lines are in the reciprocal axes of the conventional cell, and run from Γ up to the wave that doubles the primitive cell. A point with * is interpolated, which is least sure for the lowest branches, and can make a real mode imaginary, or an imaginary one real. At ζ = 0 the longitudinal modes have their shift for that direction. On a superlattice under 10 Å across, a low mode with * can be off by half or more, as one was in our test of HfVGe."]}, "run_times": {"this_property": ["r²SCAN+rVV10 single point, 18 runs (7 atoms): from 14 s (128 k-points) to 20 s (144 k-points) on 4 vCPUs (AMD EPYC), summing to 5.0 min.", "r²SCAN+rVV10 single point, 55 runs: from 7 s (14 atoms, 64 k-points) to 31 s (42 atoms, 24 k-points) on 16 vCPUs (AMD EPYC), summing to 12 min.", "r²SCAN DFPT permittivity and Born charges with their ground state (7 atoms, 108 k-points, further k-points of its own for the field's response): 12 s on 16 vCPUs (AMD EPYC).", "phonopy, phonon spectrum and thermal properties from given force constants (7 atoms): 3 s on 4 vCPUs (Intel Xeon).", "phonopy, phonon spectrum and thermal properties from given force constants (7 atoms): 15 s on 1 vCPU (Intel Xeon).", "phonopy, phonon density of states from given force constants (7 atoms): 6 s on 1 vCPU (Intel Xeon).", "phonopy, phonon dispersion from given force constants (7 atoms): 1 s on 1 vCPU (Intel Xeon).", "Together these used 3.6 vCPU-hours."]}}